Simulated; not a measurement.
{"formula": "LaZn2PN4", "space_group": "I-42m", "property": "band gap", "method": {"name": "HSE06, without phonons or spin–orbit coupling, but for the values that name the coupling", "program": "dft", "known_error": "In our tests on 150 semiconductors to which it gave 1 to 4 eV, HSE06 missed the measured gap by 0.3 eV on average, and was up to about 1 eV too narrow in ionic ones."}, "notes": ["Coordinates of k are in the reciprocal axes of the conventional cell."], "values": {"band_gap_eV": 3.21, "gap_type": "indirect", "valence_top_at": "zone-boundary point k = (0.5, 0.5, 0)", "conduction_bottom_at": "Γ", "least_direct_gap_eV": 3.75, "least_direct_gap_at": "zone-boundary point k = (0, 0, 1)", "band_gap_with_spin_orbit_eV": 3.21}, "structure": {"cell": {"a": 5.23, "c": 6.98}, "sites": [["La", "2a", 0, 0, 0], ["Zn", "4d", 0, 0.5, 0.25], ["P", "2b", 0, 0, 0.5], ["N", "8i", 0.1849, 0.1849, 0.3655]], "relaxed_in": "r²SCAN", "starting_structure": "a calculated one from the Alexandria database"}, "ground_state": {"method": "r²SCAN", "program": "dft", "energy_above_hull_meV_per_atom": 0, "band_gap_eV": 2.28, "magnetic_order": "none"}, "notes_on_the_results": {"notes": ["Spin–orbit coupling doesn't change the gap in r²SCAN on this structure, and so is taken not to change HSE06's."]}, "run_times": {"this_property": ["HSE06 single point with band energies (8 atoms, 5×5×5 k-mesh, bands at 4 k-points): 12 s on 16 vCPUs (AMD EPYC).", "r²SCAN+SOC single point with band energies (8 atoms, 5×5×5 k-mesh, with a search for the band edges over many further k-points): 10 s on 16 vCPUs (AMD EPYC).", "Together these used 5.9 vCPU-minutes.", "Of these, the runs added for a study of the band edges with spin–orbit coupling (methods run: r²SCAN+SOC) used 2.7 vCPU-minutes.", "A calculation may also rest on runs that weren't added for it."]}}